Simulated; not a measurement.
{"title": "Diffusion of Ag through TiSi₂, by Ti vacancies", "series": ["Ag in silicides, on a metal's site", "Guests in TiSi₂, on the Ti site"], "method": "Plane-wave PAW DFT in our DFT code, in a neutral periodic cell of the ideal crystal, of fixed size, at 0 K, with no zero-point energy or spin–orbit coupling. The learned potential PET-OMat-S 1.0 proposed starting structures, and gives none of the values. r²SCAN relaxed them with quicker settings: a 2×2×2 k-mesh, a smearing of 0.2 eV, coarser grids, larger cores for a host's late metals, and plane waves that fade out around 390 eV. r²SCAN's energies are single points at those structures, on a 6×6×5 mesh (interpolated from a coarser one) with that cutoff at 450 eV and a search for lower electronic and magnetic states, and are extrapolated from a smearing of 0.1 eV to none. PBEsol, RPBE and optB86b-vdW gave single points on the coarse mesh, with spin only where r²SCAN has moments and with those structures stretched to each one's own lattice, and take r²SCAN's correction for the mesh.", "search": "The potential found 21 forms and tried 124 paths between them. r²SCAN then made 23 relaxations, screened the saddles that could matter by single points, and made 18 climbing-image elastic bands, from bent starts. No saddle's vibrations were calculated. The search allows one vacancy, within 5.8 Å of the guest, and at most one host atom on a wrong site, so it leaves out clusters of vacancies. This is diffusion through the perfect lattice, while in a real film grain boundaries are often much faster.", "definitions": "The migration barrier is the highest saddle of the lowest path found on which the guest can travel without end, over the defect's lowest form. The pair has to travel as a whole, so the vacancy must also get round the guest, or leave it and come back. A binding energy is positive where the two attract. The activation energies are the highest saddle over the lone guest on its site, with and without the cost of making the vacancy, and hold at low temperature while few guests are paired. But where a vacancy costs less than the binding energy, most guests on these sites are paired in equilibrium, so the one with equilibrium vacancies counts from the pair, and equals the migration barrier. Clusters aren't allowed for. A guest that prefers another sort of site has to pay that difference too. A removed host atom goes to a reservoir at either of two limits. Each is where the host meets that pure element (hexagonal close-packed Ti; diamond-cubic Si) or, if that comes first, where the other element's vacancies cost nothing. Each method has its own limits, which are named as in r²SCAN. These are outer bounds, which ignore antisites, the host's other compounds and any that the guest would form. A relaxation volume is by how much the defect would swell the crystal at a fixed shape (which the bulk modulus also assumes), and directions are on the conventional cell's three axes.", "known_errors": "Against measurements, the main method's activation energies with equilibrium vacancies, taken at a pure element's chemical potential or midway between the two and not at these records' narrower limits, were 51% off on average (2.25 eV, and at worst 101% too high, for Mo in MoSi₂) for 10 cases in TiC, ZrC, NbC, NiAl, MoSi₂, TiSi₂, CoSi₂ and TiN, and 9 were too high. That misses our mark for the values. The other functionals erred alike. The cell's size and the search's limits explain a part. The rest, which wasn't tested, is probably that real samples are off stoichiometry, and diffuse by clusters of defects or along boundaries. So diffusion in a real film may be many decades faster. The barrier wasn't checked apart from the other terms. In tests, a final mesh 1.6 times as dense moved 9 barriers by 0.01 eV on average (0.4% of their size, and 0.03 eV at most), and 21 vacancies' formation energies by 0.03 eV on average (1.4% of their size, and 0.13 eV at most). Cells of twice the size moved 14 barriers by 0.09 eV on average (3.0% of their size, and 0.39 eV at most), and 12 vacancies' formation energies by 0.07 eV on average (2.3% of their size, and 0.29 eV at most). VASP in our DFT code's place moved 7 barriers by 0.01 eV on average (0.3% of their size, and 0.02 eV at most), and 4 vacancies' formation energies by 0.01 eV on average (0.3% of their size, and 0.02 eV at most). The search can miss a lower path or form. Of 53 routes that a test searched again, twice as hard and with other potentials, 4 ended with a saddle or a resting form over 0.1 eV lower, and 2 with one that much higher, by up to 23% of the barrier. Binding energies are less sure in proportion. The denser mesh moved 7 of them by 0.03 eV on average (9% of their size, and 0.06 eV at most), and the larger cells moved 10 by 0.04 eV (10%, and 0.14 eV at most).", "doubts": ["Some of these results are doubtful; see the notes after them."], "host": {"name": "TiSi₂", "structure": "the C54 phase", "space_group": "Fddd (70)", "r²SCAN lattice constants, Å": [4.779, 8.227, 8.523], "r²SCAN bulk modulus, GPa": 151, "supercell": "96 sites, at least 11.85 Å from their images", "formation energy, eV per atom": {"r²SCAN": -0.53, "PBEsol": -0.67, "RPBE": -0.52, "optB86b-vdW": -0.55}, "r²SCAN mean Bader charges, e": {"Ti": 1.25, "Si": -0.62}, "r²SCAN chemical potentials, in eV from the pure elements'": {"Ti-rich": {"Ti": 0.0, "Si": -0.79}, "Si-rich": {"Ti": -1.59, "Si": 0.0}}}, "values": {"migration barrier, eV": {"r²SCAN": 4.22, "PBEsol": 4.24, "RPBE": 3.91, "optB86b-vdW": 4.05}, "vacancy's formation energy, eV": {"against pure Ti": {"r²SCAN": 4.16, "PBEsol": 4.15, "RPBE": 3.81, "optB86b-vdW": 3.96}, "Ti-rich": {"r²SCAN": 4.16, "PBEsol": 4.15, "RPBE": 3.81, "optB86b-vdW": 3.96}, "Si-rich": {"r²SCAN": 2.57, "PBEsol": 2.14, "RPBE": 2.26, "optB86b-vdW": 2.3}}, "activation energy with equilibrium vacancies, eV": {"Ti-rich": {"r²SCAN": 7.93, "PBEsol": 7.95, "RPBE": 7.31, "optB86b-vdW": 7.59}, "Si-rich": {"r²SCAN": 6.35, "PBEsol": 5.94, "RPBE": 5.77, "optB86b-vdW": 5.94}}, "binding energy of the lowest pair, eV": {"r²SCAN": 0.45, "PBEsol": 0.44, "RPBE": 0.4, "optB86b-vdW": 0.41}, "activation energy at a fixed concentration of vacancies, eV": {"r²SCAN": 3.78, "PBEsol": 3.8, "RPBE": 3.51, "optB86b-vdW": 3.64}, "r²SCAN binding energy of a pair 4.65 Å apart, partly with the quicker settings, eV": 0.12, "the path's highest hop that moves the guest": {"in which": "the guest moves 4.73 Å, an atom of Si moves 2.56 Å, an atom of Si moves 2.44 Å and an atom of Si moves 2.39 Å", "its top over the lowest pair, eV": {"r²SCAN": 3.53, "PBEsol": 3.73, "RPBE": 3.29, "optB86b-vdW": 3.4}}, "directions": "That barrier is for travel in all three dimensions.", "agreement": "r²SCAN, PBEsol, RPBE and optB86b-vdW put the migration barrier from 3.91 to 4.24 eV, a spread of 8% of r²SCAN's value."}, "rates": {"about": "Each is log₁₀ of a rate in s⁻¹, as ν exp(−E/kT) with that functional's energy. ν is 6.1 THz, the frequency in a sine-shaped well of the limiting hop's r²SCAN height, length and mass. That leaves out the entropy and the number of equivalent hops, which can add two or more decades, and an error of 0.1 eV is 0.75 decades at 400 °C.", "one pair's passages over the highest saddle": {"100 °C": {"r²SCAN": -44.3, "PBEsol": -44.4, "RPBE": -40.0, "optB86b-vdW": -41.9}, "400 °C": {"r²SCAN": -18.8, "PBEsol": -18.9, "RPBE": -16.5, "optB86b-vdW": -17.5}, "800 °C": {"r²SCAN": -7.1, "PBEsol": -7.1, "RPBE": -5.6, "optB86b-vdW": -6.2}}}, "the lowest form, in r²SCAN": {"form": "The guest is on a site of Ti, 0.05 Å from its centre. Empty site: Ti (3.1 Å from the guest).", "guest's nearest atoms' distances, Å": {"Si": [2.6, 2.63, 2.64, 2.66, 2.86, 2.86, 2.88, 2.9, 2.91, 2.96], "Ti": [3.18, 3.21, 3.24]}, "guest's Bader charge, e": -0.3, "guest's Bader volume, Å³": 17.3, "guest's moment, μB": 0.0, "relaxation volume, Å³": 0.9, "atoms around the guest (x y z from it, Å)": "Si -1.30 -0.76 -2.12; Si 1.22 0.89 -2.15; Si 1.21 -0.80 2.21; Si -1.25 0.79 2.21; Si 2.42 -1.53 -0.06; Si 2.47 1.44 0.08; Si 0.07 -2.88 0.01; Si -2.53 -1.42 0.09; Si -2.52 1.45 0.01; Si -0.03 2.96 0.05; Ti -1.20 2.08 -2.09; Ti -1.19 -2.06 2.16; Ti 1.15 2.10 2.19"}, "the highest saddle, in r²SCAN": {"on a hop in which": "an atom of Ti moves 3.27 Å", "that atom's nearest atoms' distances, Å": {"Si": [2.38, 2.45, 2.46, 2.46, 2.89, 2.96]}, "guest's nearest atoms' distances, Å": {"Si": [2.49, 2.51, 2.53, 2.74, 2.77, 2.87, 2.88, 2.88, 3.05, 3.14], "Ti": [2.99, 3.14]}, "guest's Bader charge, e": -0.36, "guest's Bader volume, Å³": 16.8, "guest's moment, μB": 0.0, "relaxation volume, Å³": 10.2, "atoms around the guest (x y z from it, Å)": "Si 0.88 -0.70 2.22; Si -1.15 -0.97 -2.01; Si 1.35 0.70 -2.03; Si -1.17 0.71 2.37; Si -2.42 1.34 0.15; Si 2.54 1.34 0.17; Si 0.07 2.87 0.20; Si -2.44 -1.51 0.26; Ti -1.10 1.99 -1.94; Si 0.09 -3.04 0.25; Ti 1.28 -2.16 -1.88; Si 2.66 -1.61 0.42; Ti 1.27 1.96 2.31; Ti -1.16 -2.20 2.36"}, "path": {"about": "Energies here are r²SCAN's with the quicker settings, over form A, which is the lowest with the final ones. These hops can be repeated without end, and each round advances the guest by 2.44 Å along [1 0 -1] on average.", "forms": {"A": {"energy, eV": 0.0, "form": "The guest is on a site of Ti, 0.05 Å from its centre. Empty site: Ti (3.1 Å from the guest)."}, "B": {"energy, eV": 0.2, "form": "The guest is on a site of Ti, 0.06 Å from its centre. Empty site: Ti (4.8 Å from the guest)."}, "C": {"energy, eV": 0.33, "form": "The guest is on a site of Ti, 0.03 Å from its centre. Empty site: Ti (4.7 Å from the guest)."}, "D": {"energy, eV": 1.49, "form": "The guest is on a site of Ti, 0.1 Å from its centre. Empty or shared site: Si (2.5 Å from the guest). An atom of Si (4.7 Å from the guest) stands on a site of Ti."}}, "hops": [{"from": "B", "to": "C", "in which": "an atom of Ti moves 3.27 Å", "top, eV": 4.13}, {"from": "C", "to": "C", "in which": "the guest moves 4.7 Å", "top, eV": 2.95}, {"from": "C", "to": "B", "in which": "an atom of Ti moves 3.27 Å", "top, eV": 4.13}, {"from": "B", "to": "D", "in which": "an atom of Si moves 2.32 Å", "top, eV": 1.54}, {"from": "D", "to": "D", "in which": "the guest moves 4.73 Å, an atom of Si moves 2.56 Å, an atom of Si moves 2.44 Å and an atom of Si moves 2.39 Å", "top, eV": 3.49}, {"from": "D", "to": "B", "in which": "an atom of Si moves 2.32 Å", "top, eV": 1.54}]}, "notes_on_the_results": {"doubts": ["A host atom's hop limits the path, and atoms can take wrong sites well under its top. Cycles with two host atoms on wrong sites weren't tried, so the barrier is an upper bound."]}, "run_times": ["r²SCAN relaxation of the perfect supercell, in our DFT code (96 atoms): 31 s on 16 vCPUs (AMD EPYC).", "r²SCAN single points at the full cutoff, on the fine mesh with a search for lower electronic states, and on the coarse mesh, in our DFT code, 7 runs (95 to 96 atoms): 315 to 770 s each on 16 vCPUs (AMD EPYC).", "single points in PBEsol, RPBE, optB86b-vdW, in our DFT code, 4 runs (95 to 96 atoms): 58 to 462 s each on 8 vCPUs (AMD EPYC).", "relaxations of a reference crystal or molecule in each functional, in our DFT code, 8 runs (2 to 8 atoms): 5 to 98 s each on 8 vCPUs (AMD EPYC).", "a search for forms and paths with the learned potential PET-OMat-S 1.0, which only proposes structures (95 atoms): 1,525 s on 8 vCPUs (AMD EPYC).", "a stretch of the search for the lowest path, which is many r²SCAN relaxations and elastic bands, in our DFT code, 3 runs (95 atoms): 416 to 3,113 s each on 16 vCPUs (AMD EPYC).", "a search for single sites' forms with the learned potential PET-OMat-S 1.0, which only proposes structures, 2 runs (95 to 96 atoms): 37 to 209 s each on 4 vCPUs (AMD EPYC, Intel Xeon).", "r²SCAN relaxations of one site, in our DFT code, 2 runs (95 to 96 atoms): 53 to 107 s each on 8 vCPUs (AMD EPYC)."]}